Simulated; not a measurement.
{"formula": "TlPd2F8", "space_group": "C2/c", "property": "relaxed structure and formation energy", "method": {"name": "r²SCAN", "program": "dft", "known_error": "On oxides and halides in our tests, it missed measured formation enthalpies by 0.07 eV per atom and volumes by 1% on average. Its competing phases and elements may have used any of our builds. Put on one zero, their energies agreed within 0.13 meV per atom in nine of ten, but about one magnetic run in fifty ended in another state."}, "notes": ["A learned potential took the relaxation's first steps, and DFT finished it. No distortion of lower symmetry was looked for, except any that an order of spins or orbitals brings, so the crystal may be unstable against one.", "The values with spin–orbit coupling rest on a further run, with no atom moved. All the others leave it out.", "The hull is built from a list of measured and predicted phases of these elements, in the same method. Most of those were relaxed by a learned potential and then loosely by DFT, which in a few left the potential's cell as it was.", "In our tests the cohesive energies of 22 transition metals missed by 0.4 eV per atom on average, and a compound carries its elements' errors in proportion.", "Without spin–orbit coupling, which lowers free atoms of Tl, Pb, Bi and Po, the cohesive energy is too high.", "The states at the Fermi level are averaged over about 0.1 eV.", "A label such as F1 counts that element's sites, in the structure's order.", "The formation energy is relative to hcp Tl, fcc Pd (ferromagnetic in r²SCAN, unlike the real metal; the moments lower that metal by about 10 meV per Pd atom) and F₂ molecules.", "Our list of phases has no other structure of this formula, so none was compared."], "caution": "Some of these results are doubtful; see the notes after them.", "values": {"formation_energy_eV_per_atom": -1.555, "energy_above_hull_meV_per_atom": 99, "cohesive_energy_eV_per_atom": 3.13, "band_gap_eV": 0.0, "states_at_fermi_level_per_eV_per_atom": 0.2, "unenhanced_sommerfeld_coefficient_mJ_per_K2_per_mol_of_atoms": 0.47, "density_g_per_cm3": 5.53, "volume_Å3_per_atom": 15.53, "magnetic_order": "none", "kind_of_order_is_decided_in_this_method": false, "list_of_orders": [{"order": "parallel spins (0.2 μB on Pd)", "energy_meV_per_magnetic_atom": 0}, {"order": "spins opposed in all of the Pd–Pd pairs at 5.48 Å (0.2 μB on only half of the Pd)", "energy_meV_per_magnetic_atom": 0.9}, {"order": "spins opposed in all of the Pd–Pd pairs at 5.40 Å and all at 5.48 Å (0.2 μB on Pd)", "energy_meV_per_magnetic_atom": 2.4}, {"order": "no moments", "energy_meV_per_magnetic_atom": 2.9}], "formation_energy_with_spin_orbit_eV_per_atom": -1.546, "band_gap_with_spin_orbit_eV": 0.0, "states_at_fermi_level_with_spin_orbit_per_eV_per_atom": 0.2, "dimensions_of_bonding": 3, "is_polar": false, "nearest_neighbours_Å": {"Pd–F": 1.95, "Tl–F": 2.12}, "neighbours": {"Tl": "6 F (2 at 2.12, 2 at 2.22 and 2 at 2.23 Å) [TlF₆ trigonal prism]", "Pd": "5 F at 1.95 to 2.14 Å and 1 Pd at 2.56 Å [PdF₅ square pyramid]", "F1": "1 Pd at 1.95 Å and 1 Tl at 2.22 Å (Pd–F–Tl 127°)", "F2": "2 Pd at 2.00 and 2.01 Å (153° apart)", "F3": "1 Pd at 1.95 Å and 1 Tl at 2.23 Å (Pd–F–Tl 126°)", "F4": "1 Tl at 2.12 Å and 1 Pd at 2.14 Å (Tl–F–Pd 134°)"}, "shortest_distances_of_other_pairs_Å": {"Tl–Pd": 3.73}, "lowest_mixture_of_other_formulas": [{"formula": "PdF3", "space_group": "R-3", "share_of_atoms": 0.364, "formation_energy_eV_per_atom": -1.483, "structure_is_from": "our own calculations"}, {"formula": "TlF3", "space_group": "Pnma", "share_of_atoms": 0.364, "formation_energy_eV_per_atom": -2.006, "structure_is_from": "the Materials Project"}, {"formula": "PdF2", "space_group": "Pa-3", "share_of_atoms": 0.273, "formation_energy_eV_per_atom": -1.412, "structure_is_from": "the Materials Project"}], "energy_above_that_mixture_meV_per_atom": 99}, "structure": {"cell": {"a": 10.563, "b": 8.993, "c": 7.802, "beta": 112.76}, "sites": [["Tl", "4e", 0, 0.1765, 0.25], ["Pd", "8f", 0.1316, 0.4982, 0.573], ["F", "8f", 0.1302, 0.2871, 0.5134], ["F", "8f", 0.136, 0.4486, 0.8259], ["F", "8f", 0.1396, 0.2918, 0.1403], ["F", "8f", 0.1486, 0.0045, 0.3126]], "relaxed_in": "r²SCAN", "before_relaxation": {"source": "a calculated one from the Alexandria database", "space_group": "C2/c", "cell": {"a": 10.457, "b": 9.216, "c": 7.853, "beta": 108.8}, "sites": [["Tl", "4e", 0, 0.1771, 0.25], ["Pd", "8f", 0.1325, 0.4982, 0.5656], ["F", "8f", 0.1257, 0.2893, 0.5049], ["F", "8f", 0.137, 0.4422, 0.8183], ["F", "8f", 0.1447, 0.2936, 0.1363], ["F", "8f", 0.1474, 0.0062, 0.3378]]}}, "notes_on_the_results": {"notes": ["Through its 6 F, Tl shares corners with 6 Pd. Through its 5 F, Pd shares corners with 3 Tl and 2 Pd (Pd–F–Pd 153°).", "The PdF₂ in the mixture lies 2 meV per atom below its usual form, which is in space group P4_2/mnm (COD 2310524).", "The magnetic order is undecided, since the lowest states are too close to rank with confidence. One of them has a net moment of 0.5 μB per formula unit, and the values are for another.", "This is the lowest state found from 11 collinear starts. The list's distances and energies, per Pd, are from rougher runs with fewer k-points, on the structure relaxed from parallel spins. With the two compared states relaxed and with the full k-points, this state lies 1.4 meV per Pd below parallel spins.", "Its Fermi level lies about 0.5 eV above a gap of about 0.4 eV, with 2 electrons between them for every 22 atoms.", "In our runs, under 1% of the halogen-rich crystals that began from a measured structure were metals without moments. So the real crystal may distort, split its valences or take moments, and have a gap, though HSE06 seldom opened one in such a metal's own structure."]}, "run_times": {"relaxation_and_ground_state": ["The learned potential PET-MAD, first guess at the structure, which DFT may not use (22 atoms): 20 s on 4 vCPUs (AMD EPYC).", "r²SCAN single point, 20 runs: from 4 s (22 atoms, 100 k-points, light settings) to 1.7 min (44 atoms, 144 k-points, spin-polarised) on 16 vCPUs (AMD EPYC), summing to 7.4 min.", "r²SCAN relaxation, 8 runs: from 15 s (22 atoms, 120 k-points, 8 steps) to 4.2 min (44 atoms, 144 k-points, spin-polarised, 10 steps) on 16 vCPUs (AMD EPYC), summing to 13 min.", "r²SCAN single point with band energies (22 atoms, 147 k-points, bands at 216 k-points): 19 s on 16 vCPUs (AMD EPYC).", "r²SCAN single point with density of states (22 atoms, 60 k-points, 480-point k-mesh for the density of states): 12 s on 16 vCPUs (AMD EPYC).", "r²SCAN+SOC single point with density of states (22 atoms, 60 k-points, 480-point k-mesh for the density of states): 39 s on 16 vCPUs (AMD EPYC).", "Together these used 5.8 vCPU-hours."]}}